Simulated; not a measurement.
{"formula": "Bi3(O2)(PO4)3", "space_group": "C2", "property": "electric field gradients and quadrupole couplings", "method": {"name": "r²SCAN", "program": "dft", "known_error": "In our tests on 74 crystals, none a known magnet or with a U, 83 quadrupole couplings lay typically 10% from the measured ones, but small ones can be far off, and in four salts with nearly degenerate d orbitals Fe's Mössbauer splittings were mostly 1.6 to 3 times too large."}, "notes": ["The gradients are for atoms at rest. Vzz is the tensor's principal value of largest size. A coupling is the size of eQVzz/h, for the isotope's tabulated quadrupole moment Q (Stone, IAEA, INDC(NDS)-0833, 2021, and for Bi arXiv:2503.19488). A site's number counts its element's sites in the structure's order. The gradients are calculated with harder PAW data than usual, which can change the gradients at elements other than Bi by about a tenth.", "Spin–orbit coupling is left out, which can move the gradients at and beside Bi. In our tests it moved some heavy elements' by next to nothing, and Bi's in Bi₂Se₃ by over half.", "The gradients are those of the magnetic state, whose order, uneven filling of the orbitals or slight distortion can give a site a gradient or an asymmetry that the structure's symmetry forbids. Where it makes a site's atoms differ, the largest is given. An NQR line leaves out the hyperfine field of that order, which would split it.", "The remaining notes are on the crystal's structure and ground state.", "Where the moments lie on non-metals, the gap in r²SCAN can be far narrower than a hybrid functional's.", "r²SCAN can choose the wrong magnetic order, or give one to a crystal that really has none."], "caution": "Some of these results are doubtful; see the notes after them.", "values": {"sites": {"Bi1": {"Vzz_1e21_V_per_m2": -11.0, "asymmetry": 0.92, "Vzz_axis": "along b", "isotope": "209Bi", "quadrupole_coupling_size_MHz": 112, "highest_NQR_line_MHz": 17.3}, "Bi2": {"Vzz_1e21_V_per_m2": 12.7, "asymmetry": 0.99, "isotope": "209Bi", "quadrupole_coupling_size_MHz": 130, "highest_NQR_line_MHz": 19.8}, "P1": {"Vzz_1e21_V_per_m2": -1.03, "asymmetry": 0.69}, "P2": {"Vzz_1e21_V_per_m2": -1.16, "asymmetry": 0.56}, "O1": {"Vzz_1e21_V_per_m2": 14.2, "asymmetry": 0.06, "isotope": "17O", "quadrupole_coupling_size_MHz": 8.8, "highest_NQR_line_MHz": 2.64}, "O2": {"Vzz_1e21_V_per_m2": 7.93, "asymmetry": 0.61, "isotope": "17O", "quadrupole_coupling_size_MHz": 4.91, "highest_NQR_line_MHz": 1.39}, "O3": {"Vzz_1e21_V_per_m2": 10.1, "asymmetry": 0.3, "isotope": "17O", "quadrupole_coupling_size_MHz": 6.24, "highest_NQR_line_MHz": 1.84}, "O4": {"Vzz_1e21_V_per_m2": 10.3, "asymmetry": 0.29, "isotope": "17O", "quadrupole_coupling_size_MHz": 6.39, "highest_NQR_line_MHz": 1.89}, "O5": {"Vzz_1e21_V_per_m2": 7.91, "asymmetry": 0.65, "isotope": "17O", "quadrupole_coupling_size_MHz": 4.89, "highest_NQR_line_MHz": 1.37}, "O6": {"Vzz_1e21_V_per_m2": 9.96, "asymmetry": 0.32, "isotope": "17O", "quadrupole_coupling_size_MHz": 6.17, "highest_NQR_line_MHz": 1.81}, "O7": {"Vzz_1e21_V_per_m2": 7.85, "asymmetry": 0.63, "isotope": "17O", "quadrupole_coupling_size_MHz": 4.86, "highest_NQR_line_MHz": 1.37}}}, "structure": {"cell": {"a": 12.227, "b": 7.071, "c": 6.471, "beta": 90.53}, "sites": [["Bi", "2a", 0, 0, 0], ["Bi", "4c", 0.2444, 0.7321, 0.333], ["P", "2b", 0, 0.042, 0.5], ["P", "4c", 0.2217, 0.709, 0.8316], ["O", "4c", 0.0154, 0.4436, 0.0888], ["O", "4c", 0.0607, 0.9203, 0.3398], ["O", "4c", 0.0796, 0.1653, 0.6275], ["O", "4c", 0.1214, 0.7712, 0.9569], ["O", "4c", 0.1879, 0.1747, 0.0052], ["O", "4c", 0.1974, 0.529, 0.7042], ["O", "4c", 0.2453, 0.3597, 0.3286]], "relaxed_in": "r²SCAN", "starting_structure": "a calculated one from the Alexandria database"}, "ground_state": {"method": "r²SCAN", "program": "dft", "energy_above_hull_meV_per_atom": 17, "magnetic_order": "ferromagnetic", "kind_of_order_is_decided_in_this_method": false}, "notes_on_the_results": {"notes": ["By Löwdin's projections, Bi1's p orbital along the axis of Vzz holds 0.49 electrons, and the two across it 0.46 each on average; Bi2's p orbital along the axis of Vzz holds 0.44 electrons, and the two across it 0.48 each on average. These counts move charge from anions to cations, so they compare only between sites with like neighbours, and to about 0.03 electron. In our tests an imbalance of under 0.2 electron followed the gradient poorly.", "Where the asymmetry is near 1, Vzz's sign and axis say little.", "The remaining notes are on the crystal's structure and ground state.", "Learned potentials relaxed some other structures of this formula and put them higher, and DFT didn't calculate them, so one may still be lower.", "The magnetic order is undecided, since the lowest states are too close to rank with confidence."]}, "run_times": {"this_property": ["r²SCAN single point with electric field gradients (20 atoms, 162 k-points, spin-polarised, 800 eV cutoff): 69 s on 16 vCPUs (AMD EPYC).", "r²SCAN single point (20 atoms, 162 k-points, spin-polarised): 47 s on 16 vCPUs (AMD EPYC).", "Together these used 31 vCPU-minutes."]}}